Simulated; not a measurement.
{"formula": "Hf2AuAl2", "space_group": "C2/m", "property": "Bader charges", "method": {"name": "r²SCAN, with Bader's analysis of the density", "program": "our DFT code", "known_error": "In our tests on over 100 crystals, our DFT code's and VASP's mean charges of an element differed by 0.01 e in the median, and by about 0.3 e at most, in perchlorates, where our DFT code's match a calculation with all the electrons."}, "notes": ["Sites are numbered by element in the order of the structure's list, and are given only where an element's atoms differ by 0.05 e or more.", "A Bader charge is not an oxidation state: in a salt it's usually smaller, and in an alloy it also counts how the atoms share the space.", "Our own script averages the atoms' charges, and gives any maximum of the density on a bond between two like atoms of a non-metal or metalloid to those atoms.", "Electrons between the atoms, as in an electride, count as an atom's unless the density has a maximum there.", "The values leave out spin–orbit coupling."], "values": {"mean_charges_e": {"Hf": 1.31, "Au": -2.92, "Al": 0.15}, "charges_of_unlike_sites_e": {"Hf1": 1.4, "Hf2": 1.22, "Al1": 0.93, "Al2": -0.62}, "mean_basin_volumes_Å3": {"Hf": 16.7, "Au": 29.6, "Al": 15.0}}, "structure": {"cell": {"a": 10.151, "b": 4.198, "c": 9.739, "beta": 116.4}, "sites": [["Hf", "4i", 0.0068, 0, 0.1834], ["Hf", "4i", 0.1775, 0, 0.5946], ["Au", "4i", 0.2829, 0, 0.1629], ["Al", "4i", 0.359, 0, 0.9384], ["Al", "4i", 0.4659, 0, 0.6132]], "relaxed_in": "r²SCAN", "starting_structure": "a calculated one from the Alexandria database"}, "ground_state": {"method": "r²SCAN", "program": "our DFT code", "energy_above_hull_meV_per_atom": 53, "magnetic_order": "none"}, "notes_on_the_results": {"notes": ["The remaining notes are on the crystal's structure and ground state.", "Another structure of this formula, one from Alexandria in space group P4/mbm, lies 39 meV per atom below the crystal."]}, "run_times": {"this_property": ["Our DFT code, r²SCAN single point with Bader charges (10 atoms, 540 k-points): 28 s on 16 vCPUs (Intel Xeon)."]}}